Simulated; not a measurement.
{"formula": "Ba3HfNb4O15", "space_group": "P4bm", "property": "orbital make-up of the electronic states", "method": {"name": "r²SCAN, with Löwdin's projections of the states", "program": "our DFT code", "known_error": "In our tests on 61 crystals, our DFT code and VASP agreed within 0.05 eV on a centre and 1 point on a share nine times in ten, but another choice of orbitals often changes a share by 10 to 60% of itself, and typically moves a centre by 0.1 eV, or by 0.3 for an early metal's d and 0.7 for a metal's p."}, "notes": ["Our DFT code projects the states on free atoms' orbitals, made orthogonal by Löwdin's method, and our own script averages over energy, so counts and shares are approximate.", "A shell's centre is the mean energy of the middle 80% of its filled states, over all its element's atoms, and its marks are the means around their 10% and 90% points. Its count includes its share of the bonds, so a formally empty shell has one too.", "What a shell has below the lowest energy that is counted, as in the 2s bands of N, O and F, is left out, so its count can be short.", "Energies are from the valence-band top, and states are counted down to −12 eV, or −17 for Ba 5p. A shell may have gaps between its marks, so its centre is a mean and needn't be a level. Weight in a distant band can pull a mark far out, and the centre too.", "The shares of the highest filled and the lowest empty state are means over any states that are degenerate with them. Those within 0.3 eV can differ, since a flatter band nearby can outweigh that state.", "The rest of the states lies in shells that aren't named, such as most elements' outer s, or in no orbital, as between the atoms. Most metals' empty p shells aren't projected on, so their neighbours' counts and shares take in part of that weight.", "The empty d shell of Ba is projected on for the shares, and not for the counts.", "The d shell of Ba is wide enough to take in part of the neighbours' states, so its weight in the filled states can be too high.", "These states are calculated without spin–orbit coupling, which would split Ba 5p and Hf 5d.", "The remaining notes are on the crystal's structure and ground state.", "The gap in r²SCAN is typically 20 to 30% too narrow, by our tests."], "structure": {"cell": {"a": 12.655, "c": 4.063}, "sites": [["Ba", "2a", 0, 0, 0], ["Ba", "4c", 0.168, 0.668, -0.0065], ["Hf", "2b", 0.5, 0, 0.4795], ["Nb", "8d", 0.0757, 0.2137, 0.5189], ["O", "2b", 0.5, 0, 0.9784], ["O", "4c", 0.2818, 0.7818, 0.4785], ["O", "8d", 0.0099, 0.6637, 0.4767], ["O", "8d", 0.0672, 0.8621, 0.479], ["O", "8d", 0.0804, 0.2058, 0.9762]], "relaxed_in": "r²SCAN", "starting_structure": "a calculated one from the Materials Project"}, "values": {"filled_shells": {"Ba 5p": {"electrons_per_atom": 5.9, "centre_eV": -10.75, "lower_mark_eV": -11.2, "upper_mark_eV": -9.0}, "Hf 5d": {"electrons_per_atom": 1.7, "centre_eV": -2.96, "lower_mark_eV": -4.7, "upper_mark_eV": -1.1}, "Nb 4d": {"electrons_per_atom": 2.5, "centre_eV": -3.83, "lower_mark_eV": -5.1, "upper_mark_eV": -2.2}, "O 2p": {"electrons_per_atom": 5.0, "centre_eV": -2.34, "lower_mark_eV": -4.5, "upper_mark_eV": -0.7}}, "shares_within_0.3_eV_of_the_valence_band_top_percent": {"O 2p": 94, "Hf 5d": 2, "Ba 5d": 1, "Nb 4d": 1, "the rest": 2}, "shares_within_0.3_eV_of_the_conduction_band_bottom_percent": {"Nb 4d": 81, "O 2p": 15, "Ba 5d": 1, "Hf 5d": 1, "the rest": 2}, "shares_of_the_highest_filled_state_percent": {"O 2p": 94, "Nb 4d": 1, "the rest": 5}, "shares_of_the_lowest_empty_state_percent": {"Nb 4d": 84, "O 2p": 13, "Ba 5d": 1, "Hf 5d": 1, "the rest": 1}}, "ground_state": {"method": "r²SCAN", "program": "our DFT code", "energy_above_hull_meV_per_atom": 25, "magnetic_order": "none"}, "notes_on_the_results": {"notes": ["The highest energy at which Ba 5p holds most of the states is −9.99 eV, and the next band begins 0.25 eV above that."]}, "run_times": {"this_property": ["Our DFT code, r²SCAN single point with density of states, 2 runs (46 atoms, 54 k-points, 350-point k-mesh for the density of states): 3.4 to 3.6 min each on 16 vCPUs (AMD EPYC).", "Of these, the runs added for the analysis of the shells (methods run: r²SCAN) used 58 vCPU-minutes.", "Of these, the runs added for the analysis of the band edges (methods run: r²SCAN) used 55 vCPU-minutes.", "A calculation may also rest on runs that weren't added for it."]}}